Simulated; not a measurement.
{"formula": "Rb2CuCl4", "space_group": "Cmce", "property": "lattice thermal conductivity", "of": {"temperature_K": 600}, "method": {"name": "the phonons' Boltzmann equation with three-phonon, four-phonon and isotope scattering but none by spins, and wave-like tunnelling between branches, on forces from r²SCAN+rVV10", "program": "The DFT code, phono3py 4.13 and FourPhonon 1.3, with our own scripts for the force constants", "known_error": "In our tests near 300 K, some in PBEsol, crystals that were too anharmonic for this method or had imaginary modes came out at 0.3 to 4 times the measured value."}, "notes": ["The forces are those of the ferromagnetic state that was calculated, at 0 K. Heat that the spins carry is left out, and so is their scattering of phonons. That scattering would lower the lattice's part, above all where the spins are disordered. In our test at 300 K, MnF₂, MnO and MnTe, and NiO and Fe₂O₃ with a U, came out at 0.7 to 1.4 times their measured conductivities, but Cr₂O₃ at 3.4 times.", "An element's sites are numbered in the order in which the structure lists them.", "Wavevectors q are in the reciprocal axes of the conventional cell.", "The remaining notes are on the crystal's structure and ground state.", "Without a U, the gap in r²SCAN+rVV10 of a compound with moments on an open d shell can be several times too narrow.", "r²SCAN+rVV10 can choose the wrong magnetic order, or give one to a crystal that really has none."], "caution": "Some of these results are doubtful; see the notes after them.", "values": {"conductivity_W_per_m_K": null}, "structure": {"cell": {"a": 15.575, "b": 7.033, "c": 7.034}, "sites": [["Rb", "8d", 0.3603, 0, 0], ["Cu", "4a", 0, 0, 0], ["Cl", "8d", 0.1518, 0, 0], ["Cl", "8f", 0, 0.2285, 0.2285]], "relaxed_in": "r²SCAN+rVV10", "starting_structure": "a measured one from the Crystallography Open Database"}, "ground_state": {"method": "r²SCAN+rVV10", "program": "dft", "energy_above_hull_meV_per_atom": 0, "magnetic_order": "ferromagnetic", "kind_of_order_is_decided_in_this_method": false}, "notes_on_the_results": {"notes": ["The conductivity isn't settled, since in displacements as large as thermal motion's at 600 K the cubic forces are 34.1% of the harmonic ones, and we trust force constants of the lattice at rest only up to 30%. The fitted force constants give no imaginary phonon.", "Its phonons' widths are on average 19.6% of their frequencies, counting none as over 100%, where we trust this perturbation theory only up to 8%. Without four-phonon scattering, whose calculated rates are unsure once they are so high, the mean width would be 11.1%. The solution itself came to 0.42 W/(m K), as a mean over directions. That and the figures below may be far off, and count as no values. In our tests, crystals that were too anharmonic mostly came out at 0.4 to 0.9 times their measured conductivities, but CuI at 4 times. The force constants were fitted to the forces in 100 randomly displaced supercells, with Born charges found by perturbation theory with PBEsol+U, on the crystal as relaxed in that, with a U of 7 eV on Cu.", "By direction, the solution came to 0.40 W/(m K) along a, 0.43 along b and 0.43 along c.", "The heat capacity is 1.49 MJ/(m³ K). In displacements as large as classical thermal motion's, the cubic forces are 34% of the harmonic ones. The strongest bonds set that figure, which says little of a loosely held atom. Over all the modes, most of which carry little heat, the phonons' widths are on average 19.6% of their frequencies, and would be 11.1% without four-phonon scattering. Four-phonon collisions make 27% of the scattering of those that carry the heat.", "Half of the heat is carried by phonons below 29 cm⁻¹, and nine tenths below 83, in a spectrum that reaches 310 and whose widest gap runs from 190 to 228. Half is carried by free paths of over 5.7 nm, in modes that hold 0.66% of the heat capacity. Half is carried by phonons that are faster than 1.8 km/s, and half by those that live longer than 2.9 ps. These medians follow whichever modes still carry the heat, so more scattering can raise them.", "By frequency, in steps of 20 cm⁻¹ from zero, the shares of the heat are 30, 44, 11, 5, 2, 1, 1, 1 and 1%, with 4% above 180. By branch, counted from the lowest at each wavevector, the first 6 carry 32, 25, 23, 3, 1 and 1%, and the other 36 together 15%.", "These are the 8 modes with the largest shares of the heat on this mesh of 486 wavevectors, each with its number of equivalent wavevectors, its frequency, speed and lifetime, and their joint share: branch 3 at q = (1/3, 1/9, 1/9), ×8, 32 cm⁻¹, 2.9 km/s, 4.0 ps, 3.3%; branch 3 at q = (1/3, 1/9, 0), ×4, 29 cm⁻¹, 3.3 km/s, 4.7 ps, 3.1%; branch 3 at q = (1/3, 0, 1/9), ×4, 29 cm⁻¹, 3.4 km/s, 4.6 ps, 3.1%; branch 3 at q = (1/3, 0, 0), ×2, 28 cm⁻¹, 3.8 km/s, 4.8 ps, 2.8%; branch 2 at q = (1/3, 0, 0), ×2, 8 cm⁻¹, 1.1 km/s, 54 ps, 2.4%; branch 1 at q = (1/3, 0, 0), ×2, 8 cm⁻¹, 1.1 km/s, 54 ps, 2.4%; branch 1 at q = (0, 1/9, 1/9), ×4, 9 cm⁻¹, 1.4 km/s, 23 ps, 2.2%; branch 1 at q = (0, 0, 1/9), ×2, 6 cm⁻¹, 1.2 km/s, 51 ps, 2.1%. The modes nearest Γ also stand for the longer waves that the mesh misses, so their shares, and those of the lowest frequencies, depend on the mesh. The four-phonon rates are sampled at random, so the lifetime and share of a mode that is scattered mostly that way can be far off.", "It would be 28% higher without four-phonon scattering, the same with one isotope of each element, and the same by relaxation times. Tunnelling between modes gives 39% of it, or 0.17 W/(m K), which is left out of the shares of the heat above. Our own correction for the longest sound waves, which phono3py's mesh samples poorly, gives 10% of the conductivity. In grains of 100 nm, whose walls scatter every phonon, it is 0.39 W/(m K), or 93% as much. That includes 0.17 W/(m K) of tunnelling, which was calculated again with the walls' scattering added to the modes' widths. Of the heat in those grains, tunnelling aside, half is carried below 29 cm⁻¹ and nine tenths below 93, and the lowest three branches carry 78%. With tunnelling, the conductivity within such a grain is 0.37 W/(m K) along a, 0.40 along b and 0.40 along c. Tunnelling isn't calculated again for the mean values without four-phonon scattering and with one isotope of each element, but is held at 0.17 W/(m K).", "By the fitted force constants, the lowest optical mode at Γ is 49 cm⁻¹, with 63% of its kinetic energy on Rb and 37% on Cl (20% on Cl2 and 17% on Cl1); and the lowest mode of the waves that double the cell, at the zone-boundary point q = (1, 0, 0), is 17 cm⁻¹, moving the atoms mostly along c, with 44% of its kinetic energy on Rb, 39% on Cl (20% on Cl2 and 19% on Cl1) and 17% on Cu. Under 40 cm⁻¹ the fit can be off by tens of cm⁻¹, and can hide a weak instability. A mode can be low because its atoms are heavy, so these shares needn't show which atom is held most loosely.", "At 600 K its phonons are strongly damped. Heat then also shifts their frequencies, which is left out, and can change the value by a third or more.", "A separate calculation of its harmonic spectrum, by frozen waves, found no imaginary mode at its own wavevectors.", "The remaining notes are on the crystal's structure and ground state.", "The magnetic order is undecided, since the lowest states are too close to rank with confidence."]}, "run_times": {"this_property": ["Drawing of randomly displaced supercells: 1 s on 4 vCPUs (AMD EPYC).", "r²SCAN+rVV10 single point, 104 runs (spin-polarised): from 12 s (42 atoms, 6 k-points) to 67 s (70 atoms, 12 k-points) on 16 vCPUs, summing to 47 min.", "PBEsol+U single point, 5 runs (14 atoms, spin-polarised): from 8 s (3×3×3 k-mesh, light settings) to 30 s (120 k-points) on 4 vCPUs (AMD EPYC), summing to 83 s.", "PBEsol+U single point (14 atoms, 192 k-points, spin-polarised): 16 s on 16 vCPUs (AMD EPYC).", "PBEsol+U search for the lowest filling of the orbitals, 2 runs (14 atoms, 6 k-points, spin-polarised, light settings): 9 to 40 s each on 4 vCPUs (AMD EPYC).", "PBEsol+U relaxation (14 atoms, 48 k-points, spin-polarised, 5 steps): 8 s on 16 vCPUs (AMD EPYC).", "PBEsol+U single point with band energies, 3 runs (14 atoms, 120 k-points, spin-polarised): from 15 s (bands at 37 k-points) to 17 s (bands at 63 k-points) on 16 vCPUs (AMD EPYC), summing to 48 s.", "PBEsol+U DFPT permittivity and Born charges with their ground state (14 atoms, 72 k-points, further k-points of its own for the field's response, spin-polarised): 46 s on 16 vCPUs (AMD EPYC).", "phono3py and FourPhonon, phonon Boltzmann transport with three-phonon scattering and randomly sampled four-phonon processes, after a fit of force constants to given forces (14 atoms, 486 three-phonon q-points): 3.9 min on 16 vCPUs (AMD EPYC).", "Together these used 14 vCPU-hours."]}}